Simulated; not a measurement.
{"formula": "K3PaSn2Te6", "space_group": "C2/m", "property": "Bader charges", "method": {"name": "r²SCAN+rVV10, with Bader's analysis of the density", "program": "our DFT code", "known_error": "In our tests on over 100 crystals, our DFT code's and VASP's mean charges of an element differed by 0.01 e in the median, and by about 0.3 e at most, in perchlorates, where our DFT code's match a calculation with all the electrons."}, "notes": ["A Bader charge is not an oxidation state: in a salt it's usually smaller, and in an alloy it also counts how the atoms share the space.", "Our own script averages the atoms' charges, and gives any maximum of the density on a bond between two like atoms of a non-metal or metalloid to those atoms.", "The values leave out spin–orbit coupling.", "The remaining notes are on the crystal's structure and ground state.", "Few compounds of Pa have been made, so a missing competing phase is likelier than usual.", "Without spin–orbit coupling, a narrow gap in r²SCAN+rVV10 of a compound of Sb, Te, Hg or Tl can be too wide as well as too narrow.", "With spin–orbit coupling a gap in r²SCAN+rVV10 is usually too narrow, so it needn't be nearer the real one than the gap without."], "values": {"mean_charges_e": {"K": 0.79, "Pa": 1.91, "Sn": 0.77, "Te": -0.97}, "mean_basin_volumes_Å3": {"K": 22.7, "Pa": 22.6, "Sn": 26.0, "Te": 48.3}}, "structure": {"cell": {"a": 7.943, "b": 13.75, "c": 8.351, "beta": 108.44}, "sites": [["K", "2a", 0, 0, 0], ["K", "4g", 0, 0.3265, 0], ["Pa", "2d", 0, 0.5, 0.5], ["Sn", "4h", 0, 0.1653, 0.5], ["Te", "4i", 0.2532, 0, 0.711], ["Te", "8j", 0.2283, 0.3409, 0.7086]], "relaxed_in": "r²SCAN+rVV10", "starting_structure": "a calculated one from the Alexandria database"}, "ground_state": {"method": "r²SCAN+rVV10", "program": "our DFT code", "energy_above_hull_meV_per_atom": 0, "magnetic_order": "none"}, "run_times": {"this_property": ["Our DFT code, r²SCAN+rVV10 single point with Bader charges (12 atoms, 100 k-points): 40 s on 16 vCPUs (Intel Xeon)."]}}